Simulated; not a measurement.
{"formula": "AgInSiS4", "space_group": "I-4", "property": "electronic permittivity and Born charges", "method": {"name": "HSE06 perturbation theory, with the ions held, on the structure from r²SCAN", "program": "dft", "known_error": "In our tests of HSE06 on 19 crystals without moments, the electronic permittivity was typically 2% from the measured one, and at worst 35% too low."}, "notes": ["The indices and the reflectance, at normal incidence, hold well below the gap and above the vibrations, and the polarisability is by Clausius and Mossotti's relation. A single permittivity is a mean over directions, and the single index and the reflectance follow from the mean electronic permittivity. The principal indices are listed lowest first, and the birefringence is their spread.", "Tensors have x along a and y in the plane of a and b, and a Born tensor is that of the atom at its site's listed position, with a row for each direction of the field.", "The structure's stability wasn't tested in HSE06.", "The remaining notes are on the crystal's structure and ground state.", "r²SCAN puts Cu's and Ag's filled d levels too high, so such a compound's gap is typically 0.6 to 1.1 eV too narrow, and can close."], "values": {"electronic_permittivity": 5.09, "refractive_index": 2.26, "principal_refractive_indices": [2.248, 2.26, 2.26], "birefringence": 0.013, "reflectance_below_the_gap": 0.149, "electronic_polarisability_Å3_per_formula_unit": 23.3, "electronic_permittivity_tensor": [[5.11, 0, 0], [0, 5.11, 0], [0, 0, 5.05]], "born_charges_e": [{"site": "Ag", "mean": 1.08, "tensor": [[1.14, 0.05, 0], [-0.05, 1.14, 0], [0, 0, 0.95]]}, {"site": "In", "mean": 3.01, "tensor": [[3.01, -0.52, 0], [0.52, 3.01, 0], [0, 0, 3.0]]}, {"site": "Si", "mean": 2.87, "tensor": [[2.78, 0.59, 0], [-0.59, 2.78, 0], [0, 0, 3.05]]}, {"site": "S", "mean": -1.74, "tensor": [[-1.51, 0.01, -0.24], [0.07, -1.96, 0.75], [-0.44, 0.8, -1.75]]}]}, "structure": {"cell": {"a": 5.912, "c": 9.697}, "sites": [["Ag", "2a", 0, 0, 0], ["In", "2b", 0, 0, 0.5], ["Si", "2c", 0, 0.5, 0.25], ["S", "8g", 0.2177, 0.2729, 0.3575]], "relaxed_in": "r²SCAN", "starting_structure": "a calculated one, made by putting other elements into a structure from the Materials Project or the Crystallography Open Database and relaxing it with the learned potential PET-OMat"}, "ground_state": {"method": "r²SCAN", "program": "dft", "energy_above_hull_meV_per_atom": 2, "magnetic_order": "none"}, "run_times": {"this_property": ["HSE06 single point (7 atoms, 3×3×3 k-mesh): 6 s on 16 vCPUs (AMD EPYC).", "HSE06 DFPT permittivity and Born charges with their ground state (7 atoms, 3×3×3 k-mesh, further k-points of its own for the field's response): 29 s on 16 vCPUs (AMD EPYC).", "Together these used 9.3 vCPU-minutes."]}}